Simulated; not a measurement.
{"formula": "HfCl3", "space_group": "P6_3/mcm", "property": "plasma frequency and Fermi velocity", "method": {"name": "r²SCAN+rVV10", "program": "The DFT code and BoltzTraP2 26.3.1", "known_error": "In our tests on 28 metals, its plasma frequencies missed the measured ones by 13% in the median and were mostly too high, most of all in the magnets Fe and FeSn, at 1.7 and 2.6 times the measured."}, "notes": ["The sums over the Fermi surface are at 300 K, without spin–orbit coupling. The plasma frequency is Drude's, unscreened. All electrons are taken to have one mean free path λ, which isn't calculated. Correlations that make electrons heavier are left out."], "caution": "Some of these results are doubtful; see the notes after them.", "structure": {"cell": {"a": 6.324, "c": 5.927}, "sites": [["Hf", "2b", 0, 0, 0], ["Cl", "6g", 0.3219, 0, 0.25]], "relaxed_in": "r²SCAN+rVV10", "starting_structure": "a calculated one from the Alexandria database"}, "values": {"plasma_frequency_eV": 3.16, "rms_fermi_velocity_1e5_m_per_s": 7.16, "resistivity_times_mean_free_path_1e-16_ohm_m2": 58.6, "lowest_plasma_frequency_eV": 0.36, "highest_plasma_frequency_eV": 5.44, "resistivity_times_mean_free_path_along_best_axis_1e-16_ohm_m2": 21.7, "resistivity_times_mean_free_path_along_worst_axis_1e-16_ohm_m2": 383}, "ground_state": {"method": "r²SCAN+rVV10", "program": "dft", "energy_above_hull_meV_per_atom": 38, "magnetic_order": "none"}, "notes_on_the_results": {"notes": ["The plasma frequency is 0.36 eV in the ab plane and 5.44 along c, with a root mean square of 3.16. On their own k-mesh, these sums have 0.19 states per eV and atom at the Fermi level.", "The resistivity times λ is 383 × 10⁻¹⁶ Ω m² in the ab plane and 21.7 along c, with a harmonic mean of 58.6.", "These figures aren't quite converged: between the two densest k-meshes that were used, the lowest, the middle and the highest plasma frequency differ by 0.02, 0.02 and 0.24 eV, and their root mean square by 4%.", "A check of the slopes at some points suggests that the interpolation makes the plasma frequency about 6% too high.", "Its free electrons move almost only along one direction. Such a metal often opens a gap by a Peierls distortion, which needs a larger cell or less symmetry than the relaxation allows.", "The remaining notes are on the crystal's structure and ground state.", "The ground state's bands, in r²SCAN+rVV10, touch or overlap only slightly, and that functional can close a real gap.", "Spin–orbit coupling takes the ground state's density of states at the Fermi level from 0.10 to 0.16 per eV per atom."]}, "run_times": {"this_property": ["r²SCAN+rVV10 single point with band energies (8 atoms, 150 k-points, bands at 50 k-points): 15 s on 4 vCPUs (Intel Xeon).", "r²SCAN+rVV10 single point with band energies, 17 runs (8 atoms, 150 k-points): from 9 s (bands at 320 k-points) to 59 s (bands at 2,048 k-points) on 16 vCPUs, summing to 7.5 min.", "BoltzTraP2, band interpolation and Boltzmann transport, 5 runs (8 atoms): from 4 s (4 bands, 50 irreducible k-points) to 20 s (4 bands, 1,360 irreducible k-points) on 4 vCPUs (AMD EPYC), summing to 37 s.", "BoltzTraP2, band interpolation and Boltzmann transport, 2 runs (8 atoms, 6 bands): 81 s (3,703 irreducible k-points) and 11 min (10,240 irreducible k-points) on 32 vCPUs (AMD EPYC).", "Together these used 8.4 vCPU-hours."]}}